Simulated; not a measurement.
{"formula": "PuPO4", "space_group": "P2_1/c", "property": "electric field gradients and quadrupole couplings", "method": {"name": "r²SCAN+U (U = 1 eV on Pu)", "program": "dft", "known_error": "In our tests on 74 crystals, none a known magnet or with a U, 83 quadrupole couplings lay typically 10% from the measured ones, but small ones can be far off, and in four salts with nearly degenerate d orbitals Fe's Mössbauer splittings were mostly 1.6 to 3 times too large."}, "notes": ["The gradients are for atoms at rest. Vzz is the tensor's principal value of largest size. A coupling is the size of eQVzz/h, for the isotope's tabulated quadrupole moment Q (Stone, IAEA, INDC(NDS)-0833, 2021). A site's number counts its element's sites in the structure's order.", "Spin–orbit coupling is left out, which can move the gradients at and beside Pu. In our tests it moved some heavy elements' by next to nothing, and Bi's in Bi₂Se₃ by over half.", "The gradients are those of the magnetic state, whose order, uneven filling of the orbitals or slight distortion can give a site a gradient or an asymmetry that the structure's symmetry forbids. Where it makes a site's atoms differ, the largest is given. An NQR line leaves out the hyperfine field of that order, which would split it.", "The remaining notes are on the crystal's structure and ground state.", "With spin–orbit coupling a gap in r²SCAN+U is usually too narrow, so it needn't be nearer the real one than the gap without.", "r²SCAN+U can choose the wrong magnetic order, or give one to a crystal that really has none."], "caution": "The crystal's structure or ground state is in some doubt; see the notes after the results.", "structure": {"cell": {"a": 6.433, "b": 7.029, "c": 8.143, "beta": 126.35}, "sites": [["Pu", "4e", 0.1838, 0.1654, 0.286], ["P", "4e", 0.3053, 0.6654, 0.1914], ["O", "4e", 0.1121, 0.6671, 0.6124], ["O", "4e", 0.1926, 0.509, 0.2498], ["O", "4e", 0.3306, 0.6062, 0.0218], ["O", "4e", 0.4176, 0.2187, 0.1313]], "relaxed_in": "r²SCAN+U (U = 1 eV on Pu)", "starting_structure": "a calculated one from the Materials Project"}, "values": {"sites": {"Pu": {"Vzz_1e21_V_per_m2": null}, "P": {"Vzz_1e21_V_per_m2": -0.88, "asymmetry": 0.4}, "O1": {"Vzz_1e21_V_per_m2": 7.47, "asymmetry": 0.18, "Vzz_axis": "towards a neighbouring P", "isotope": "17O", "quadrupole_coupling_size_MHz": 4.63, "highest_NQR_line_MHz": 1.38}, "O2": {"Vzz_1e21_V_per_m2": 8.26, "asymmetry": 0.26, "Vzz_axis": "towards a neighbouring P", "isotope": "17O", "quadrupole_coupling_size_MHz": 5.11, "highest_NQR_line_MHz": 1.51}, "O3": {"Vzz_1e21_V_per_m2": 7.68, "asymmetry": 0.23, "Vzz_axis": "towards a neighbouring P", "isotope": "17O", "quadrupole_coupling_size_MHz": 4.75, "highest_NQR_line_MHz": 1.41}, "O4": {"Vzz_1e21_V_per_m2": 8.14, "asymmetry": 0.33, "Vzz_axis": "towards a neighbouring P", "isotope": "17O", "quadrupole_coupling_size_MHz": 5.04, "highest_NQR_line_MHz": 1.48}}}, "ground_state": {"method": "r²SCAN+U", "program": "dft", "energy_above_hull_meV_per_atom": 0, "magnetic_order": "antiferromagnetic", "kind_of_order_is_decided_in_this_method": false}, "notes_on_the_results": {"notes": ["In 10²¹ V/m², Vzz comes out as +29.5 (asymmetry 0.55) at Pu. That isn't given as a value, since the f shell may be partly filled, and this calculation can't be relied on for which of its orbitals are filled.", "By Löwdin's projections, O2's p orbital along the axis of Vzz holds 1.54 electrons, and the two across it 1.75 each on average; O3's p orbital along the axis of Vzz holds 1.55 electrons, and the two across it 1.74 each on average; O4's p orbital along the axis of Vzz holds 1.54 electrons, and the two across it 1.74 each on average. These counts move charge from anions to cations, so they compare only between sites with like neighbours, and to about 0.03 electron. In our tests such counts followed large changes of a gradient, but not always those of about 10%.", "The remaining notes are on the crystal's structure and ground state.", "The ground state's moments on plutonium are the spins alone, without the orbital moments that spin–orbit coupling brings. The real moments on plutonium, and their order, may be quite different, or they may vanish.", "The magnetic order is undecided, since the lowest states are too close to rank with confidence.", "The electrons with a U may settle in several states, and this is the lowest that a search found in this cell."]}, "run_times": {"this_property": ["r²SCAN+U single point with electric field gradients (24 atoms, 126 k-points, spin-polarised): 59 s on 16 vCPUs (AMD EPYC).", "r²SCAN+U single point (24 atoms, 126 k-points, spin-polarised): 1.7 min on 16 vCPUs (AMD EPYC).", "Together these used 43 vCPU-minutes."]}}